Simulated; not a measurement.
{"formula": "Sc2Zr2N3", "space_group": "C2/m", "property": "vacancy", "of": {"defect": "Sc vacancy", "charge": 0}, "method": {"name": "r²SCAN supercell, relaxed in a fixed cell", "program": "dft", "known_error": "In 25 pure metals the vacancy's energy was 0.3 eV from the measured one on average and up to 1.1 eV off; no alloy or metallic compound was checked, and of magnetic compounds only two oxides, whose O vacancies were 0.3 and 0.9 eV too high."}, "notes": ["It is in a supercell of 63 atoms that repeats every 9.7 Å.", "In the compound the chemical potential of Sc is at most its element's, and wherever it is lower, the vacancy costs less by as much."], "values": {"formation_energy_with_its_atom_put_in_its_element_eV": 4.42, "the_same_with_no_atom_moved_eV": 5.44, "element_as": "hcp Sc (space group P6_3/mmc, ferromagnetic in r²SCAN, unlike the real metal; the moments lower that metal by about 40 meV per Sc atom)", "change_of_net_moment_muB": 0.0}, "structure": {"cell": {"a": 10.711, "b": 3.237, "c": 5.571, "beta": 101.11}, "sites": [["Sc", "4i", 0.3734, 0, 0.1184], ["Zr", "4i", 0.1334, 0, 0.3643], ["N", "2a", 0, 0, 0], ["N", "4i", 0.2491, 0, 0.7554]], "relaxed_in": "r²SCAN", "starting_structure": "a calculated one from the Alexandria database"}, "ground_state": {"method": "r²SCAN", "program": "dft", "energy_above_hull_meV_per_atom": 77, "magnetic_order": "none"}, "notes_on_the_results": {"notes": ["Relaxing moves the nearest atoms: 5 N by 0.14 Å outwards on average.", "A learned potential (PET-OMat) gave DFT its first guess, and found no other low minimum by pushing the atoms around this vacancy."]}, "run_times": {"this_property": ["The learned potential PET-OMat, relaxations of a supercell with a vacancy (62 atoms, 1 defect position): 19 s on 16 vCPUs (AMD EPYC).", "r²SCAN relaxation in a fixed cell, 2 runs (3×3×3 k-mesh, 5 steps): 40 s (63 atoms) and 47 s (62 atoms) on 16 vCPUs (AMD EPYC).", "r²SCAN single point (62 atoms, 3×3×3 k-mesh, spin-polarised): 47 s on 16 vCPUs (AMD EPYC).", "r²SCAN single point, 2 runs (62 atoms): 5 s (3×3×3 k-mesh, spin-polarised) and 8 s (180 k-points) on one H100 GPU.", "r²SCAN single point, 3 runs: from 4 s (7 atoms, 243 k-points) to 4.1 min (62 atoms, 3×3×3 k-mesh) on 4 vCPUs (Intel Xeon), summing to 5.2 min.", "Together these used 62 vCPU-minutes and 13 s of an H100.", "Its runs, timed or not, include those on the perfect crystal, but not any shared ones behind its element's energy."]}}